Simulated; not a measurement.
{"formula": "HgCd3S4", "space_group": "P-43m", "property": "Seebeck coefficient against doping and temperature", "of": {"carriers": "electrons"}, "method": {"name": "Boltzmann equation at a constant relaxation time, on r²SCAN's bands with spin–orbit coupling and without rVV10", "program": "The DFT code and BoltzTraP2 26.3.1"}, "notes": ["BoltzTraP2 interpolated the bands from 130 k-points that symmetry leaves distinct, and misses further points near the edges by about 1 meV.", "Each mass is that of one parabolic band with as many electrons and the same conductivity or Seebeck coefficient.", "While one sign of carrier conducts, the coefficient depends on how the relaxation time changes with energy, and not on its length. The second set of values has scattering in proportion to the density of states, which in doped crystals missed measurements by more, nearly always falling short, and sometimes had the wrong sign.", "The highest power factor is sought among the dopings of 10¹⁷ to 10²¹ per cm³ that give the coefficient the carriers' own sign, and leave the Fermi level within 0.5 eV of the gap.", "Doping only moves the Fermi level in the static crystal's bands, which is crude at 10²¹ per cm³. Phonon drag and polarons are left out, and whether the crystal can be so doped or so heated isn't calculated.", "The remaining notes are on the crystal's structure and ground state.", "Without spin–orbit coupling, a narrow gap in r²SCAN+rVV10 of a compound of Sb, Te, Hg or Tl can be too wide as well as too narrow."], "caution": "Some of these results are doubtful; see the notes after them.", "values": {"net_doping_per_cm3": [1e+18, 1e+19, 1e+20, 1e+21], "seebeck_coefficient_microvolt_per_K": {"300 K": [-232, -82, -24, null], "600 K": [-324, -148, -48, null], "900 K": [-381, -197, -72, null]}, "seebeck_coefficient_with_scattering_by_density_of_states_microvolt_per_K": {"300 K": [-180, -46, -5, null], "600 K": [-264, -94, -11, null], "900 K": [-316, -134, -21, null]}, "conductivity_over_relaxation_time_1e18_per_ohm_m_s": {"300 K": [0.21, 1.8, 12, null], "600 K": [0.19, 1.7, 12, null], "900 K": [0.17, 1.6, 12, null]}, "undoped_seebeck_coefficient_microvolt_per_K": {"600 K": -614, "900 K": -381}, "undoped_seebeck_coefficient_with_scattering_by_density_of_states_microvolt_per_K": {"600 K": -866, "900 K": -564}, "undoped_conductivity_over_relaxation_time_1e18_per_ohm_m_s": {"600 K": 0.00018, "900 K": 0.011}, "undoped_carriers_of_each_sign_per_cm3": {"600 K": 830000000000000.0, "900 K": 5.3e+16}, "fermi_level_above_the_conduction_band_bottom_eV": {"300 K": [0.01, 0.12, 0.45, null], "600 K": [-0.06, 0.1, 0.44, null], "900 K": [-0.15, 0.06, 0.43, null]}, "conductivity_mass_in_electron_masses": {"300 K": [0.14, 0.15, 0.23, null], "600 K": [0.15, 0.16, 0.24, null], "900 K": [0.17, 0.18, 0.24, null]}, "seebeck_mass_in_electron_masses": {"300 K": [0.13, 0.13, 0.17, null], "600 K": [0.13, 0.14, 0.17, null], "900 K": [0.14, 0.14, 0.18, null]}, "highest_power_factor_over_relaxation_time_1e10_W_per_m_K2_s": {"300 K": 1.4, "600 K": 3.8, "900 K": 6.9}, "doping_at_that_power_factor_per_cm3": {"300 K": 4e+18, "600 K": 1e+19, "900 K": 3e+19}, "seebeck_coefficient_at_that_power_factor_microvolt_per_K": {"300 K": -137, "600 K": -136, "900 K": -134}, "gap_of_these_bands_eV": 1.08}, "structure": {"cell": {"a": 5.861}, "sites": [["Hg", "1a", 0, 0, 0], ["Cd", "3c", 0, 0.5, 0.5], ["S", "4e", 0.2518, 0.2518, 0.2518]], "relaxed_in": "r²SCAN+rVV10", "starting_structure": "a calculated one from the Alexandria database"}, "ground_state": {"method": "r²SCAN+rVV10", "program": "dft", "energy_above_hull_meV_per_atom": 15, "magnetic_order": "none"}, "notes_on_the_results": {"notes": ["The bands have a gap of 1.08 eV, against a gap of 1.09 eV without spin–orbit coupling.", "Within 0.3 eV of their bottom, the conduction bands have minima at Γ (one valley).", "The undoped values hang on the gap, and the coefficient above all on the assumption that electrons and holes have the same relaxation time. At 600 and 900 K they hold only for a perfect crystal, since a real one's defects can outnumber so few carriers. At 600 K the coefficient can be tens of μV/K off, since the sums count no state over 18 kT from the Fermi level. At 300 K the gap is too wide for the sums to give them.", "A null Seebeck coefficient at one doping is where the Fermi level would lie over 0.5 eV beyond the gap, which wasn't calculated."], "on_the_method": {"known_error": "In our only tests with gaps over 1 eV in r²SCAN, on three oxides and TiCoSb, whose gaps reach 2.2 eV, it fell short of all 14 measured coefficients, typically by a third."}}, "run_times": {"this_property": ["r²SCAN single point, 2 runs (8 atoms): 5 s (54 k-points) and 10 s (256 k-points) on 4 vCPUs (AMD EPYC).", "r²SCAN single point with band energies, 2 runs (8 atoms, 54 k-points): 7 s (bands at 2 k-points) and 8 s (bands at 19 k-points) on 4 vCPUs (AMD EPYC).", "r²SCAN+SOC single point with band energies, 3 runs (8 atoms, 54 k-points): from 13 s (bands at 19 k-points) to 26 s (bands at 62 k-points) on 16 vCPUs (AMD EPYC), summing to 59 s.", "r²SCAN+SOC single point with band energies (8 atoms, 54 k-points, bands at 11 k-points): 23 s on 4 vCPUs (AMD EPYC).", "BoltzTraP2, band interpolation and Boltzmann transport (8 atoms, 18 bands, 130 irreducible k-points): 9 s on 4 vCPUs (AMD EPYC).", "BoltzTraP2, band interpolation and search for valleys (8 atoms, 18 bands, 130 irreducible k-points): 7 s on 4 vCPUs (AMD EPYC).", "Together these used 20 vCPU-minutes."]}}